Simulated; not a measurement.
{"formula": "LaAuSi3", "space_group": "P2/m", "property": "Mössbauer parameters", "of": {"nucleus": "197Au"}, "method": {"name": "r²SCAN", "program": "dft", "known_error": "Those of linear gold(I) were 11 to 38% too small, and those of square-planar gold(III) up to 1.9 mm/s off, most of all where the measured one is near zero."}, "notes": ["Spin–orbit coupling is left out, which can move the gradients at and beside Au. In our tests it moved some heavy elements' by next to nothing, and Bi's in Bi₂Se₃ by over half.", "The line was fitted to shifts from −1.47 to +2.45 mm/s, so one outside that range may be further off."], "values": {"sites": {"Au": {"isomer_shift_mm_per_s": null, "quadrupole_splitting_mm_per_s": -1.57, "Vzz_1e21_V_per_m2": -14.7, "asymmetry": 0.21, "Vzz_axis": "at 14° to its shortest bond (to Si)"}}}, "structure": {"cell": {"a": 4.355, "b": 4.185, "c": 11.19, "beta": 99.61}, "sites": [["La", "2m", 0.1807, 0, 0.3401], ["Au", "2n", 0.3294, 0.5, 0.779], ["Si", "2m", 0.4358, 0, 0.0981], ["Si", "2n", 0.1004, 0.5, 0.1045], ["Si", "2n", 0.2746, 0.5, 0.5519]], "relaxed_in": "r²SCAN", "starting_structure": "a calculated one from the Alexandria database"}, "ground_state": {"method": "r²SCAN", "program": "dft", "energy_above_hull_meV_per_atom": 96, "magnetic_order": "none"}, "notes_on_the_results": {"notes": ["The parameters are for atoms at rest. Velocities are for the γ ray of 77.3 keV. The splitting has the sign of eQVzz, for the ground level's tabulated quadrupole moment Q of +547 mb (Stone, IAEA, INDC(NDS)-0833, 2021).", "At Au the isomer shift comes out as +3.62 mm/s.", "By Löwdin's projections in the DFT code, Au's d orbitals hold 9.50 electrons, and dxy + dx²−y² − (dxz + dyz)/2 − dz² is +0.02, with z along the axis of Vzz. These counts move charge from anions to cations, so they compare only between sites with like neighbours, and to about 0.03 electron. A positive imbalance makes Vzz more positive, but uneven p orbitals, which aren't counted, often outweigh it.", "The isomer shift is against a source in Pt, from the density at the nucleus by a straight line that is fitted to the measured shifts of 12 sites. It misses those by nearly a fifth of their range, so the shift isn't given as a value."]}, "run_times": {"this_property": ["r²SCAN single point with electric field gradients (10 atoms, 2,112 k-points): 27 s on 16 vCPUs (AMD EPYC).", "r²SCAN single point with electric field gradients on a coarser k-mesh as a check (10 atoms, 960 k-points): 2.7 min on 4 vCPUs (Intel Xeon).", "r²SCAN single point (10 atoms, 480 k-points): 12 s on 16 vCPUs (Intel Xeon).", "Together these used 21 vCPU-minutes."]}}